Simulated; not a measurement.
{"material": "P4/mmm NbIr(101) on P-6m2 MoP(0001)", "family": "joints between two conductors", "design": {"substrate": "MoP", "film": "NbIr", "fit": 1}, "method": "One abrupt interface between two stoichiometric slabs in vacuum, at 0 K, with the film strained to the substrate. Indices are on the axes of each space group's standard setting. Each crystal was relaxed beforehand in r²SCAN+rVV10 in VASP. The learned potential PET-MAD ranked its faces and endings, and with D3 chose the arrangement, and but for magnetic metals and some other magnets set the film's thinning and inner displacements and each slab's far face, which DFT holds as they are. r²SCAN+rVV10 in our DFT code (PAW, 480 eV, dipole correction) relaxed up to 6 Å on each side of the interface, and the same atoms of each slab alone, for up to three pairs of endings. The values are those of the pair with the highest work of separation less the cost of its two cuts, which is the potential's less what the bare slabs gain in DFT.", "check_against_measurements": {"summary": "The works were compared with published values for 30 pairs. The 6 pairs of solid elements, whose values rest on estimated surface energies, were 0.27 J/m² off (root mean square), but the 24 of a metal on a carbide, nitride or boride, mostly measured as liquid drops and then raised by 28% (the median by which the solid metals' calculated surface energies exceed their liquids' measured surface tensions), were 1.3 J/m² too high on average, and their differences hardly beat predicting none (1.15 against 1.26 J/m²). The work functions of 41 faces, nearly all of elements, were 0.31 eV off, and 0.11 eV too low on average. Works between other compounds, and the distance, are unchecked. About a fifth of the library was added after this comparison: most of its magnets, ordered alloys and semimetals, every crystal of over 24 atoms, and those with Pr, Nd or a noble gas.", "properties": {"work of separation": {"bar": "missed, with an error in a change of 1.18 J/m², against a bar of 0.45 and 1.44 for predicting no change", "least_change_taken_as_resolved": "1.45 J/m²"}, "contact potential": {"bar": "missed, with an error in a change of 0.41 eV, against a bar of 0.30 and 0.82 for predicting no change", "least_change_taken_as_resolved": "0.45 eV"}}}, "warnings": ["Nothing tests how far the two crystals would react in time, or whether this interface could be grown. Other faces, endings or oxygen contents can give very different values."], "substrate": {"formula": "MoP", "space_group": "P-6m2", "lattice_lengths_A": [3.229, 3.229, 3.18], "face": "(0001)", "cells_in_the_ending": 1, "outer_planes_before_relaxing": "Mo, P at 1.6 Å", "on_the_relaxed_bare_face": "each element's outermost atom lies at a depth of 0.0 Å for Mo and 1.4 Å for P", "bare_work_function_eV": 4.23}, "film": {"formula": "NbIr", "space_group": "P4/mmm", "lattice_lengths_A": [2.853, 2.853, 3.857], "face": "(101)", "cells_in_the_ending": 1, "outer_planes_before_relaxing": "NbIr, NbIr at 2.3 Å", "on_the_relaxed_bare_face": "each element's outermost atom lies at a depth of 0.0 Å for Nb and 0.2 Å for Ir", "note": "The lattice lengths are the unstrained crystal's, and the bare levels the strained film's.", "bare_work_function_eV": 4.48}, "fit": "2 cells of NbIr(101) on 3 of MoP(0001), with [11-1] along [1-100], in 27.1 Å² and 48 atoms; the film is strained by +1.0% and −2.0% in the plane and +0.4% along its normal", "values": {"work_of_separation_J_per_m2": 5.24, "shortest_distance_across_A": 2.58, "contact_potential_eV": 0.25}, "standard_errors": {}, "definitions": {"work_of_separation_J_per_m2": "The energy to part the interface into two relaxed slabs, with the film still strained.", "shortest_distance_across_A": "The shortest distance between an atom of the substrate and one of the film.", "contact_potential_eV": "The film's work function less the substrate's, on the bare faces that join."}, "search": ["the learned potential PET-MAD, with D3's dispersion, relaxed 32 placings of 2 pairs of endings, and has a work of separation of 5.49 J/m² for this one", "MoP ends, before relaxing and in one cell of its face, in Mo, P at 1.6 Å", "NbIr ends, before relaxing and in one cell of its face, in NbIr, NbIr at 2.3 Å", "NbIr's (101) is (111) on the fcc-like axes that are often used for it"], "other_endings": ["in the same DFT with MoP ending in P, Mo at 1.6 Å, which ranks 0.96 J/m² behind: contact potential −1.30 eV and work of separation 4.29 J/m², with a bare work function of 5.78 eV for MoP and Ir–P nearest across (its joined cell's furthest atom, of Nb, moved 0.32 Å)"], "bonding": "shortest distance across 2.58 Å (Nb–Mo, the film's atom first); contacts within 1.17 times their covalent radii and 0.7 Å of both atoms' shortest: Nb–Mo 14.8 per nm² at 2.58–3.22 Å, Ir–Mo 22.1 per nm² at 2.60–3.02 Å", "structure": {"cell_A": [[0.0, 5.593, 0.0], [-4.844, -2.797, 0.0], [0.0, 0.0, 38.4]], "symbols": "P Mo P Mo P Mo P Mo P Mo P Mo P Mo P Mo P Mo P Mo P Mo P Mo Nb Ir Nb Ir Nb Ir Nb Ir Nb Ir Nb Ir Nb Ir Nb Ir Nb Ir Nb Ir Nb Ir Nb Ir", "substrate_atoms": 24, "positions_from_the_learned_potential_A": [[-3.23, 1.86, 6.73], [-3.23, -0.0, 8.33], [-3.23, 1.86, 9.91], [-3.23, 0.0, 11.51], [-3.23, 1.86, 13.1], [-3.24, 0.0, 14.68], [-3.21, 1.88, 16.33], [-3.2, -0.0, 17.83], [-4.84, -0.93, 6.73], [-0.0, 5.59, 8.33], [-4.84, -0.93, 9.91], [0.0, 0.0, 11.51], [-4.84, -0.93, 13.1], [-4.84, 2.8, 14.68], [-4.84, -0.96, 16.34], [-0.09, 5.47, 17.85], [-1.61, 4.66, 6.73], [-1.62, 2.79, 8.33], [-1.61, 4.66, 9.91], [-1.61, 2.8, 11.51], [-1.62, -0.93, 13.1], [-1.61, 2.79, 14.68], [-1.63, -0.93, 16.23], [-1.57, 2.91, 17.84], [-4.21, -1.87, 31.67], [-1.79, -0.48, 31.51], [-2.94, 0.33, 29.25], [-2.92, 3.16, 29.41], [-2.07, 1.84, 26.99], [-2.07, -0.96, 26.99], [-3.64, -0.87, 24.69], [-1.21, 0.52, 24.69], [-2.79, 0.6, 22.36], [-2.76, 3.41, 22.39], [-4.23, -1.92, 20.15], [-1.86, -0.77, 20.0], [-1.79, 2.32, 31.67], [-4.21, 0.92, 31.51], [-0.51, 4.52, 29.25], [-0.49, 1.76, 29.41], [-4.49, -2.36, 26.99], [-4.49, 0.44, 26.99], [-1.21, 3.32, 24.69], [-3.64, 1.92, 24.69], [-0.34, 4.84, 22.38], [-0.37, 2.03, 22.39], [-2.02, 1.9, 20.13], [-4.44, 0.74, 20.03]], "relaxed_positions_A": [[-3.23, 1.86, 6.73], [-3.23, -0.0, 8.33], [-3.23, 1.86, 9.91], [-3.23, 0.0, 11.51], [-3.23, 1.87, 13.09], [-3.25, 0.01, 14.69], [-3.21, 1.88, 16.33], [-3.2, -0.0, 17.85], [-4.84, -0.93, 6.73], [-0.0, 5.59, 8.33], [-4.84, -0.93, 9.91], [0.0, 0.0, 11.51], [-4.85, -0.93, 13.09], [-4.84, 2.8, 14.68], [-4.84, -0.96, 16.35], [-0.12, 5.46, 17.84], [-1.61, 4.66, 6.73], [-1.62, 2.79, 8.33], [-1.61, 4.66, 9.91], [-1.61, 2.8, 11.51], [-1.62, -0.93, 13.09], [-1.61, 2.79, 14.68], [-1.64, -0.92, 16.22], [-1.57, 2.95, 17.84], [-4.17, -1.85, 31.69], [-1.75, -0.46, 31.53], [-2.89, 0.35, 29.27], [-2.87, 3.18, 29.44], [-2.03, 1.86, 27.01], [-2.03, -0.94, 27.01], [-3.59, -0.85, 24.71], [-1.17, 0.54, 24.71], [-2.79, 0.57, 22.41], [-2.73, 3.39, 22.41], [-4.17, -1.97, 20.14], [-1.83, -0.79, 20.02], [-1.75, 2.34, 31.69], [-4.17, 0.94, 31.53], [-0.47, 4.55, 29.27], [-0.45, 1.79, 29.44], [-4.45, -2.34, 27.01], [-4.45, 0.46, 27.01], [-1.17, 3.34, 24.71], [-3.59, 1.94, 24.71], [-0.32, 4.83, 22.42], [-0.34, 2.01, 22.4], [-1.96, 1.88, 20.15], [-4.42, 0.7, 20.03]], "largest_force_eV_per_A": 0.025}, "run_times": ["structure search with the learned potential PET-MAD and D3 (48 atoms): 71 s on 16 vCPUs (Intel Xeon).", "r²SCAN+rVV10 relaxation of a slab in our DFT code, 5 runs (24 to 48 atoms): 26 to 137 s each on 16 vCPUs (AMD EPYC, Intel Xeon).", "r²SCAN+rVV10 single point of a slab in our DFT code, 5 runs (24 to 48 atoms): 20 to 174 s each on 16 vCPUs (AMD EPYC, Intel Xeon)."]}